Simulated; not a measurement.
{"formula": "K2ZnGeO4", "space_group": "Pca2_1", "property": "electric field gradients and quadrupole couplings", "method": {"name": "r²SCAN", "program": "dft", "known_error": "In our tests on 74 crystals, 83 quadrupole couplings of various elements lay typically 10% from the measured ones, and within 25% four times in five, though small ones can be far off."}, "notes": ["The gradients are for atoms at rest. Vzz is the tensor's principal value of largest size. A coupling is the size of eQVzz/h, for the isotope's tabulated quadrupole moment Q (Stone, IAEA, INDC(NDS)-0833, 2021). A site's number counts its element's sites in the structure's order.", "The remaining notes are on the crystal's structure and ground state.", "The gap in r²SCAN is typically 20 to 30% too narrow, by our tests."], "caution": "Some of these results are doubtful; see the notes after them.", "values": {"sites": {"K1": {"Vzz_1e21_V_per_m2": -2.0, "asymmetry": 0.7, "isotope": "39K", "quadrupole_coupling_size_MHz": 2.91, "highest_NQR_line_MHz": 1.57}, "K2": {"Vzz_1e21_V_per_m2": -1.83, "asymmetry": 0.61, "isotope": "39K", "quadrupole_coupling_size_MHz": 2.66, "highest_NQR_line_MHz": 1.41}, "K3": {"Vzz_1e21_V_per_m2": 1.64, "asymmetry": 0.74, "isotope": "39K", "quadrupole_coupling_size_MHz": 2.39, "highest_NQR_line_MHz": 1.3}, "K4": {"Vzz_1e21_V_per_m2": 2.09, "asymmetry": 0.64, "isotope": "39K", "quadrupole_coupling_size_MHz": 3.04, "highest_NQR_line_MHz": 1.62}, "Zn1": {"Vzz_1e21_V_per_m2": 1.5, "asymmetry": 0.24, "Vzz_axis": "at 49° to its shortest bond (to O)", "isotope": "67Zn", "quadrupole_coupling_size_MHz": 4.43, "highest_NQR_line_MHz": 1.32}, "Zn2": {"Vzz_1e21_V_per_m2": -1.68, "asymmetry": 0.57, "Vzz_axis": "at 15° to its shortest bond (to O)", "isotope": "67Zn", "quadrupole_coupling_size_MHz": 4.95, "highest_NQR_line_MHz": 1.41}, "Ge1": {"Vzz_1e21_V_per_m2": 1.31, "asymmetry": 0.16, "isotope": "73Ge", "quadrupole_coupling_size_MHz": 6.23, "highest_NQR_line_MHz": 1.04}, "Ge2": {"Vzz_1e21_V_per_m2": -0.99, "asymmetry": 0.99, "isotope": "73Ge", "quadrupole_coupling_size_MHz": 4.69, "highest_NQR_line_MHz": 0.716}, "O1": {"Vzz_1e21_V_per_m2": 9.35, "asymmetry": 0.16, "isotope": "17O", "quadrupole_coupling_size_MHz": 5.79, "highest_NQR_line_MHz": 1.73}, "O2": {"Vzz_1e21_V_per_m2": 9.12, "asymmetry": 0.23, "isotope": "17O", "quadrupole_coupling_size_MHz": 5.65, "highest_NQR_line_MHz": 1.68}, "O3": {"Vzz_1e21_V_per_m2": 9.54, "asymmetry": 0.21, "isotope": "17O", "quadrupole_coupling_size_MHz": 5.9, "highest_NQR_line_MHz": 1.75}, "O4": {"Vzz_1e21_V_per_m2": 9.29, "asymmetry": 0.36, "isotope": "17O", "quadrupole_coupling_size_MHz": 5.75, "highest_NQR_line_MHz": 1.68}, "O5": {"Vzz_1e21_V_per_m2": 9.32, "asymmetry": 0.24, "isotope": "17O", "quadrupole_coupling_size_MHz": 5.77, "highest_NQR_line_MHz": 1.71}, "O6": {"Vzz_1e21_V_per_m2": 9.37, "asymmetry": 0.23, "isotope": "17O", "quadrupole_coupling_size_MHz": 5.8, "highest_NQR_line_MHz": 1.72}, "O7": {"Vzz_1e21_V_per_m2": 9.67, "asymmetry": 0.16, "isotope": "17O", "quadrupole_coupling_size_MHz": 5.98, "highest_NQR_line_MHz": 1.79}, "O8": {"Vzz_1e21_V_per_m2": 9.78, "asymmetry": 0.18, "isotope": "17O", "quadrupole_coupling_size_MHz": 6.06, "highest_NQR_line_MHz": 1.81}}}, "structure": {"cell": {"a": 11.063, "b": 5.513, "c": 15.9}, "sites": [["K", "4a", 0.0171, 0.0078, 0], ["K", "4a", 0.0191, 0.5052, 0.3776], ["K", "4a", 0.2321, 0.0542, 0.6238], ["K", "4a", 0.2356, 0.5541, 0.7573], ["Zn", "4a", 0.0092, 0.0111, 0.2504], ["Zn", "4a", 0.2391, 0.5379, 0.5038], ["Ge", "4a", 0.009, 0.5132, 0.1283], ["Ge", "4a", 0.235, 0.0351, 0.8741], ["O", "4a", 0.0151, 0.7972, 0.6482], ["O", "4a", 0.0272, 0.3253, 0.7207], ["O", "4a", 0.084, 0.4025, 0.5431], ["O", "4a", 0.0988, 0.8957, 0.8424], ["O", "4a", 0.1604, 0.584, 0.1028], ["O", "4a", 0.1751, 0.0842, 0.2846], ["O", "4a", 0.195, 0.8434, 0.448], ["O", "4a", 0.1965, 0.3152, 0.92]], "relaxed_in": "r²SCAN", "starting_structure": "a calculated one from the Materials Project"}, "ground_state": {"method": "r²SCAN", "program": "dft", "energy_above_hull_meV_per_atom": 0, "magnetic_order": "none"}, "notes_on_the_results": {"notes": ["Where the asymmetry is near 1, Vzz's sign and axis say little."]}, "run_times": {"this_property": ["r²SCAN single point with electric field gradients (64 atoms, 48 k-points): 41 s on 16 vCPUs (AMD EPYC)."]}}